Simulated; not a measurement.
{"formula": "RbGaGeSe3", "space_group": "Cmcm", "property": "electric field gradients and quadrupole couplings", "method": {"name": "r²SCAN+rVV10", "program": "dft", "known_error": "In our tests on 74 crystals, 83 quadrupole couplings of various elements lay typically 10% from the measured ones, and within 25% four times in five, though small ones can be far off."}, "notes": ["The gradients are for atoms at rest. Vzz is the tensor's principal value of largest size. A coupling is the size of eQVzz/h, for the isotope's tabulated quadrupole moment Q (Stone, IAEA, INDC(NDS)-0833, 2021). A site's number counts its element's sites in the structure's order."], "caution": "The crystal's structure or ground state is in some doubt; see the notes after the results.", "structure": {"cell": {"a": 4.041, "b": 15.169, "c": 10.696}, "sites": [["Rb", "4c", 0, 0.2612, 0.25], ["Ga", "4c", 0, 0.5457, 0.25], ["Ge", "4a", 0, 0, 0], ["Se", "4c", 0, 0.9466, 0.25], ["Se", "8f", 0, 0.3755, 0.5595]], "relaxed_in": "r²SCAN+rVV10", "starting_structure": "a calculated one from the Open Quantum Materials Database"}, "values": {"sites": {"Rb": {"Vzz_1e21_V_per_m2": 2.2, "asymmetry": 0.1, "isotope": "87Rb", "quadrupole_coupling_size_MHz": 7.09, "highest_NQR_line_MHz": 3.55}, "Ga": {"Vzz_1e21_V_per_m2": -6.82, "asymmetry": 0.38, "Vzz_axis": "along c", "isotope": "69Ga", "quadrupole_coupling_size_MHz": 28.2, "highest_NQR_line_MHz": 14.4}, "Ge": {"Vzz_1e21_V_per_m2": 1.47, "asymmetry": 0.46, "isotope": "73Ge", "quadrupole_coupling_size_MHz": 6.95, "highest_NQR_line_MHz": 1.14}, "Se1": {"Vzz_1e21_V_per_m2": 10.3, "asymmetry": 0.72}, "Se2": {"Vzz_1e21_V_per_m2": 16.7, "asymmetry": 0.05}}}, "ground_state": {"method": "r²SCAN+rVV10", "program": "dft", "energy_above_hull_meV_per_atom": 94, "magnetic_order": "none"}, "notes_on_the_results": {"notes": ["By Löwdin's projections, Ga's p orbital along the axis of Vzz holds 0.60 electrons, and the two across it 0.58 each on average. These counts move charge from anions to cations, so they compare only between sites with like neighbours, and to about 0.03 electron. In our tests an imbalance of under 0.2 electron followed the gradient poorly.", "The remaining notes are on the crystal's structure and ground state.", "At its size, the gap in r²SCAN+rVV10 is typically 20 to 40% too narrow, by our tests, and can be under half the real one."]}, "run_times": {"this_property": ["r²SCAN+rVV10 single point with electric field gradients (12 atoms, 120 k-points): 43 s on 4 vCPUs (Intel Xeon).", "r²SCAN+rVV10 single point (12 atoms, 120 k-points): 49 s on 4 vCPUs (Intel Xeon).", "Together these used 6.1 vCPU-minutes."]}}